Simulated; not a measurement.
{"formula": "NH4Zn(HPO4)(H2PO4)", "space_group": "P2_1/c", "property": "spin–orbit splittings at the band edges", "method": {"name": "r²SCAN with spin–orbit coupling", "program": "dft", "known_error": "In our tests on 11 semiconductors with no atom heavier than tellurium, r²SCAN's split-off energies were typically 5% under the measured ones (in Carrier and Wei, arXiv:cond-mat/0403409), while its gaps are usually too narrow, and its spin splittings have had only one test against measurement (Sakano et al., arXiv:1205.3005)."}, "notes": ["The bands, and so the gap, were made self-consistent with spin–orbit coupling, with no atom moved.", "The crystal has an inversion, which with time reversal keeps every level twofold, so no band's spins are split.", "Coordinates of k are in the reciprocal axes of the conventional cell.", "The remaining notes are on the crystal's structure and ground state.", "The gap in r²SCAN+rVV10 is typically 20 to 30% too narrow, by our tests."], "structure": {"cell": {"a": 7.528, "b": 13.106, "c": 8.737, "beta": 121.97}, "sites": [["N", "4e", 0.1763, 0.2482, 0.0472], ["H", "4e", -0.0083, 0.1243, 0.2153], ["H", "4e", 0.0665, 0.1967, 0.9589], ["H", "4e", 0.1048, 0.1909, 0.5667], ["H", "4e", 0.2672, 0.2265, 0.4996], ["H", "4e", 0.2525, 0.5986, 0.6882], ["H", "4e", 0.2727, 0.2146, 0.1701], ["H", "4e", 0.4319, 0.6631, 0.042], ["Zn", "4e", 0.3571, 0.5019, 0.2424], ["P", "4e", 0.1077, 0.5344, 0.8334], ["P", "4e", 0.3924, 0.6704, 0.505], ["O", "4e", 0.0972, 0.0637, 0.684], ["O", "4e", 0.1246, 0.0816, 0.3095], ["O", "4e", 0.1133, 0.5943, 0.6811], ["O", "4e", 0.1621, 0.6951, 0.3931], ["O", "4e", 0.301, 0.563, 0.0157], ["O", "4e", 0.4484, 0.6126, 0.6806], ["O", "4e", 0.4816, 0.612, 0.4096], ["O", "4e", 0.5208, 0.7256, 0.0674]], "relaxed_in": "r²SCAN+rVV10", "starting_structure": "a measured one from the Crystallography Open Database"}, "values": {"r²SCAN_gap_without_the_coupling_eV": 5.38, "r²SCAN_gap_with_the_coupling_eV": 5.38, "valence_top_at": "near k = (0.17, 0.03, −0.47)", "conduction_bottom_at": "Γ", "valence_spin_splitting_meV": 0, "valence_spin_splitting_coefficient_α_eV_Å": 0, "conduction_spin_splitting_meV": 0, "conduction_spin_splitting_coefficient_α_eV_Å": 0}, "ground_state": {"method": "r²SCAN+rVV10", "program": "dft", "energy_above_hull_meV_per_atom": 3, "magnetic_order": "none"}, "notes_on_the_results": {"notes": ["Without the coupling, neither edge is a threefold level that lies clear of the other bands, so no split-off energy is given.", "The remaining notes are on the crystal's structure and ground state.", "Its volume ends 7% smaller and its cell's c ends 6% shorter than in the measured structure from which it began. The calculation leaves out thermal and zero-point expansion."]}, "run_times": {"this_property": ["r²SCAN single point, 2 runs (76 atoms): 12 s (20 k-points) and 22 s (60 k-points) on 16 vCPUs (AMD EPYC).", "r²SCAN single point with band energies, 2 runs (76 atoms, 20 k-points): 18 s (bands at 22 k-points) and 35 s (bands at 69 k-points) on 16 vCPUs (AMD EPYC).", "r²SCAN+SOC single point with band energies (76 atoms, 20 k-points, with a search for the band edges over many further k-points): 76 s on 16 vCPUs (AMD EPYC).", "Together these used 43 vCPU-minutes."]}}